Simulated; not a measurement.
{"formula": "LiBH3", "space_group": "C2/m", "property": "refractive index and optical absorption", "method": {"name": "r²SCAN by independent particles, moved to HSE06's gap, without excitons, local fields, phonons or spin–orbit coupling", "program": "dft", "known_error": "In our tests on 54 crystals with direct gaps over 1.2 eV, it missed the refractive index measured below the gap by 3% on average, while Abbe numbers were about a quarter too high, and absorption near the edge was often only half the measured."}, "notes": ["The onsets share the error of HSE06's gap. In our tests on 19 crystals other than halides to which it gave over 6 eV, HSE06 missed the measured gap, mostly an edge of absorption, by 0.65 eV on average, and was usually too narrow.", "Coordinates of k are in the reciprocal axes of the conventional cell.", "The remaining notes are on the crystal's structure and ground state.", "The gap in r²SCAN is typically 20 to 30% too narrow, by our tests."], "values": {"refractive_index_at_long_wavelengths": 1.75, "electronic_permittivity": 3.08, "refractive_index_at_589_nm": 1.78, "refractive_index_at_589_nm_by_polarisation": {"along b": 1.76, "at 26° from a": 1.77, "at 43° from c": 1.81}, "birefringence_at_long_wavelengths": 0.043, "birefringence_at_589_nm": 0.048, "abbe_number": 41, "onset_of_direct_absorption_at_1_per_μm_eV": 6.76, "onset_above_band_gap_eV": 0.53, "onset_of_direct_absorption_at_10_per_μm_eV": 6.96, "direct_absorption_at_589_nm_per_μm": 0, "efficiency_of_an_ideal_solar_cell_0.5_μm_thick_by_direct_absorption_percent": 0.0}, "structure": {"cell": {"a": 7.299, "b": 4.285, "c": 4.851, "beta": 106.98}, "sites": [["Li", "4i", 0.1977, 0, 0.2194], ["B", "4i", 0.0914, 0, 0.6645], ["H", "4i", 0.2562, 0, 0.6482], ["H", "8j", 0.0805, 0.2285, 0.8134]], "relaxed_in": "r²SCAN", "starting_structure": "a calculated one from the Alexandria database"}, "ground_state": {"method": "r²SCAN", "program": "dft", "energy_above_hull_meV_per_atom": 10, "magnetic_order": "none"}, "notes_on_the_results": {"notes": ["Every transition is moved up by 0.69 eV, which makes the least direct gap 6.54 eV, as in HSE06. The band gap in HSE06 is 6.23 eV, and without phonons nothing is absorbed between the two.", "The transition across r²SCAN's least direct gap, at a point near k = (0, 0.2, 0.5), is weak: its Kane energy 2|p|²/m is 0.09 eV, as a mean over polarisations. The first transition at that point whose mean Kane energy is 1 eV or more lies 1.20 eV higher.", "Some polarisation reaches 1 per μm at 6.66 eV, and at 6.87 eV all of them do, a spread of 0.20 eV. The first polarisation lies at 25° from a and the last along b, 90° apart.", "Up to 14 eV, the mean ε₂, smoothed by 0.1 eV, has peaks of 7.1 at 8.9 eV and 6.8 at 10.0 eV."]}, "run_times": {"this_property": ["HSE06 single point with band energies (10 atoms, 72 k-points, bands at 9 k-points): 5 s on 16 vCPUs (Intel Xeon).", "r²SCAN single point with independent-particle optics (10 atoms, 240 k-points, 32 bands, k·p interpolation between the k-points): 18 s on 4 vCPUs (Intel Xeon).", "r²SCAN single point with independent-particle optics (10 atoms, 240 k-points, 1 k-point for the optics, 17 empty bands): 5 s on 4 vCPUs (Intel Xeon).", "Together these used 2.9 vCPU-minutes."]}}